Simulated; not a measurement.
{"title": "H• breaking the last Ge–Ge back bond of (*Ge)GeH₃, on Ge(111), with one H on each top Ge atom (after 2 H₂)", "sort": "a radical's attack on the last back bond", "process": "chemical etching, by neutral molecules or atoms in a vacuum, with no ions, light or solvent", "equation": "(*Ge)GeH₃ + H(g) → *Ge• + GeH₄(g)", "notation": "A star marks an atom that is bound to the rest of the solid, a dot a dangling bond, and (g) one molecule or atom in the gas.", "surface": "Ge(111), with one H on each top Ge atom. The surface had already been through (*Ge)₃GeH + H₂(g) → (*Ge)₂GeH₂ + *GeH. Then came (*Ge)₂GeH₂ + H₂(g) → (*Ge)GeH₃ + *GeH. Each earlier step gave the lowest such product that a search found, whatever its barrier.", "molecules": ["H, hydrogen atom"], "series": [{"series": "A radical breaks one of a surface atom's bonds (the etchant: H; the atom's end groups: H₃; the atom's bonds to the solid: 1; the atom that the radical attacks: the reacting one; the earlier steps: 2 × H₂; the kind of bond: one to the solid)", "what_changes": "the surface and its site", "here": "Ge(111), with one H on each top Ge atom; site 1; (*Ge)GeH₃; bond to *Ge (a back bond)"}, {"series": "A radical breaks one of a surface atom's bonds (the etchant: H; the surface: Ge(111), with one H on each top Ge atom; the site: 1; the atom's end groups at first: H; the atom that the radical attacks: the reacting one; the kind of bond: one to the solid; the earlier steps' gas: H₂)", "what_changes": "the number of earlier steps on that atom", "here": "2, (*Ge)GeH₃, bond to *Ge (a back bond)"}], "method": {"slab": "The slab was cut from the bulk crystal, with 3 bilayers and an H-capped back. The lowest bilayer and its H are held. For this record DFT relaxed all but the 27 held atoms of the slab's 76 (Ge₅₄H₂₂), in a periodic cell of 12.00 by 12.00 Å at 120° (1.25 nm²) that is 27.5 Å high. The cell's sides and the held atoms' places were set beforehand, with our DFT code, another plane-wave PAW code.", "dft": "Plane-wave PAW DFT in VASP 6.6.1, with a cutoff of 500 eV, a 2×2 mesh of k-points shifted from Γ by 0.5 and 0.5 of a step, Gaussian smearing of 0.01 eV and a dipole correction. Each gas is one molecule in a box, at the same cutoff. The PAW datasets are VASP's Ge_GW, Ge_d and H_GW, whose projectors are applied in real space on slabs. Of an element's two, the one with the d shell as valence is for its atoms in the bonds that the search named, those that leave, those bound to N, O or F before the step, and a gas's. Structures were converged on r²SCAN+rVV10's own forces, to 0.045 eV/Å unless a doubt says otherwise, by our optimiser, in which a learned potential only chooses the next point. Each energy is then a single point from a fresh start, with its total moment held at a whole number. Where a closed shell on a slab had orbitals that polarise easily, or a narrow gap, a start with opposed moments was tried too, and a triplet if that won, if the gap was narrow or, in r²SCAN+rVV10, if one atom had filled and empty levels close together. A molecule with a small gap was tried at other total moments. Other methods began from r²SCAN+rVV10's moments, and on a slab kept an open shell's total. The lowest state is given, and that search can miss a lower one. The values in HSE06-D3(BJ), rev-vdW-DF2 and RPBE are such single points on r²SCAN+rVV10's structures, and not those methods' own minima or saddles. RPBE has no dispersion term, so can put a state that dispersion binds, as it does a large adsorbed molecule, far too high. The values on a finer k-mesh are single points on the same structures. Short launches in RPBE start each run, seed its spins, and print the charges of r²SCAN+rVV10's orbitals, which they then hold still. Their energies and forces, of which VASP can warn, aren't used. HSE06's exact exchange is on VASP's coarser grid (PRECFOCK = Fast), which by an estimate puts about 1% of such cases off by 0.02 to 0.05 eV, or over 10% of a small value.", "search": "Paths were searched with the potential PET-MAD (PET-MAD-S 1.6, learned from r²SCAN without spin), with D3(BJ) added. From 1 choice of reacting atoms it relaxed 80 poses with the bonds half made, tried to climb from 3 of them to saddles, and drove the bonds from 10 other starts, and found 10 paths, repeats included. One of the lowest paths was then tried in DFT. A lower path, or another reaction altogether, may exist. Any barrier between the gas and the path's start wasn't searched for in DFT. Beside those counts, a second search from 23 new starts, with another learned potential, offered DFT one further path. Paths that begin after some other reaction were refused. The lowest product was also sought by a second search, from new starts.", "zero_point_terms": "They are harmonic, from the vibrations of 11 atoms at and around the reacting bonds, with all the others held. DFT's are from central differences of 0.03 Å, which soften the turning of an X–H, so that a free H₂'s or HF's reads up to about 200i cm⁻¹. "}, "known_errors": ["For five abstractions of H from silanes and germane by H or Br atoms in the gas, whose measured activation energies are 0.03 to 0.22 eV, r²SCAN+rVV10 and HSE06-D3(BJ) gave no barrier, and CCSD(T) on r²SCAN+rVV10's paths was 67% too low, so all missed our mark. The highest step of one atom's removal didn't predict the measured activation energies of eight whole etches of Si and SiO₂, and missed our mark. Three of those, all by halogens or their atoms, had a stage for which no path to a stable product was found, and the other five were off by 0.8 eV on average (about 80%). These checks, and any counts of repeated searches, are from calculations in our DFT code, another code. The quickest 26 of 28 steps that were searched afresh in both codes had the same sort of outcome, though in one a search found only a part of the path. Their r²SCAN+rVV10 barriers and other energies differed by a mean 0.018 eV (under 2%), and by at most 0.05 eV but for two reaction energies (0.13 and 0.28 eV), whose searches probably found different products. The other 2 weren't compared.", "In a random 44 steps with a whole barrier, a harder search from another seed moved that by a mean 0.04 eV (3%), and lowered no highest saddle by over 0.05 eV, but in two it found only a barrier 0.3 or 0.5 eV (5 or 48%) higher. Of eight with a partial or stray path, it lowered one by 1.05 eV (75% of those barriers' mean). Of 11 with no barrier, it gave a saddle in one. ", "Energies are electronic ones, extrapolated to no smearing, with no zero-point, thermal or entropy terms and no spin–orbit coupling. They hold for this slab and coverage, and the slab's size wasn't varied for this case.", "A surface that earlier steps prepared may not be in its lowest form. ", "The earlier steps leave the group in a pit, where its neighbours' new atoms can press on it, and its leaving relieves that strain. "], "doubts": ["Semilocal DFT spreads an unpaired electron too widely, which usually lowers a radical's barriers, and can remove them."], "reacting_bonds": {"mechanism_searched": "The radical binds to the reacting Ge atom, and the bond parts. An attack on the bond's other atom is another step.", "site_and_mechanism": "directly", "bonds_to_form": ["Ge46–H77"], "bonds_to_break": ["Ge46–Ge39"]}, "outcome": "No barrier was found along this path. DFT followed it downhill to the reacted state. It starts 0.05 eV below the reactants apart, with the gas's nearest atom 2.7 Å from one of the surface's. The step's largest rise is from the path's end to the products apart.", "values": [{"quantity": "barrier from the path's start to its end", "definition": "No saddle was found, in r²SCAN+rVV10. The other methods didn't test that.", "eV": {"r²SCAN+rVV10": 0.0}}, {"quantity": "largest rise", "definition": "Each method's own largest rise from one state to a later one, between the reactants and the products, among the states that it calculated. In r²SCAN+rVV10 it's from the path's end to the products apart.", "eV": {"r²SCAN+rVV10": 0.25, "HSE06-D3(BJ)": 0.36, "rev-vdW-DF2": 0.27, "RPBE": 0.0, "r²SCAN+rVV10 on a finer k-mesh": 0.25}, "agreement": "The slab's 3 methods with dispersion span 0.11 eV, or 44% of r²SCAN+rVV10's value.", "zero_point_term_to_add_eV": {"r²SCAN+rVV10": -0.01}}, {"quantity": "reaction energy", "definition": "The energy of the products apart less that of the reactants apart. It's negative where the step releases energy. The surface after was relaxed from this path's end, and may not be in its lowest form.", "eV": {"r²SCAN+rVV10": -1.72, "HSE06-D3(BJ)": -1.52, "rev-vdW-DF2": -1.88, "RPBE": -2.34, "r²SCAN+rVV10 on a finer k-mesh": -1.72}, "agreement": "The slab's 3 methods with dispersion agree on the sign, and span 0.36 eV, or 21% of r²SCAN+rVV10's value. RPBE, without dispersion, has the same sign as r²SCAN+rVV10.", "zero_point_term_to_add_eV": {"r²SCAN+rVV10": 0.16}}, {"quantity": "reaction energy before anything leaves", "definition": "The energy of the path's end less that of the reactants apart.", "eV": {"r²SCAN+rVV10": -1.97, "HSE06-D3(BJ)": -1.88, "rev-vdW-DF2": -2.14, "RPBE": -2.21, "r²SCAN+rVV10 on a finer k-mesh": -1.96}, "agreement": "The slab's 3 methods with dispersion agree on the sign, and span 0.26 eV, or 13% of r²SCAN+rVV10's value. RPBE, without dispersion, has the same sign as r²SCAN+rVV10.", "zero_point_term_to_add_eV": {"r²SCAN+rVV10": 0.17}}, {"quantity": "desorption energy of what leaves", "definition": "The energy of the products apart less that of the path's end. It includes the surface's relaxation afterwards, and no barrier to it was searched for.", "eV": {"r²SCAN+rVV10": 0.25, "HSE06-D3(BJ)": 0.36, "rev-vdW-DF2": 0.27, "RPBE": -0.13, "r²SCAN+rVV10 on a finer k-mesh": 0.25}, "agreement": "The slab's 3 methods with dispersion agree on the sign, and span 0.11 eV, or 44% of r²SCAN+rVV10's value. RPBE, without dispersion, has the opposite sign to r²SCAN+rVV10.", "zero_point_term_to_add_eV": {"r²SCAN+rVV10": -0.01}}], "notes": ["A separate search over sites and conformers found no product of this equation alone that lies more than 0.05 eV below this path's."], "states": {"about": "All of these are r²SCAN+rVV10's, unless a key names another method. An atom's number is its place in the cell, and a bonded neighbour is any atom within about 1.3 times the sum of the covalent radii, which at a saddle can be a mere contact. Energies count from the surface before the step, with any arriving gas far away. Stiff vibrations are the harmonic ones above 1300 cm⁻¹, of the atoms around the reacting bonds alone. An atom's moment is that within its Voronoi cell. A slab's gap and edges are those of the whole thin slab at its k-points, surface states and underside included, so they aren't the material's own. Those points omit Γ, so they can overstate even the slab's gap, and serve only to compare states. Where a molecule has no bound empty level, its LUMO is a state of its box. The dipole is the whole cell's, and is positive where its positive end is on top. Bader's charges are left out where their basins were doubtful, and on a slab with covalent bonds between like atoms, where their signs can mislead. Hirshfeld's are on another scale, and are usually several times smaller. ", "in_order": [{"state": "the surface before the step", "is": "a minimum", "lengths_Å": {"Ge46–Ge39": 2.47}, "stiff_vibrations_per_cm": [2055, 2064, 2088, 2113, 2126], "bonded_neighbours_Å": {"Ge39": "Ge54 2.43, Ge48 2.44, Ge46 2.47, Ge30 2.53", "Ge46": "H73 1.53, H64 1.53, H75 1.54, Ge39 2.47"}, "hirshfeld_charges_e": {"Ge39": 0.02, "Ge46": 0.18}, "gap_eV": {"r²SCAN+rVV10": 1.54, "HSE06-D3(BJ)": 1.88}, "band_edges_from_the_vacuum_eV": {"r²SCAN+rVV10": {"highest_filled": -4.74, "lowest_empty": -3.2}, "HSE06-D3(BJ)": {"highest_filled": -4.92, "lowest_empty": -3.04}}, "dipole_e_Å": -0.03}, {"state": "the arriving gas", "is": "an atom of H", "bonded_neighbours_Å": {"H77": "none"}, "hirshfeld_charges_e": {"H77": 0.0}, "moments_muB": {"molecule": 1.0, "H77": 1.0}}, {"state": "the path's start", "is": "no minimum, but the point from which DFT's free relaxation began, as the potential's search placed it", "energy_eV": -0.05, "lengths_Å": {"Ge46–H77": 3.28, "Ge46–Ge39": 2.47}}, {"state": "the path's end", "is": "a minimum", "energy_eV": -1.97, "lengths_Å": {"Ge46–H77": 1.52, "Ge46–Ge39": 4.39}, "stiff_vibrations_per_cm": [2060, 2065, 2143, 2159, 2164, 2172], "bonded_neighbours_Å": {"Ge39": "Ge48 2.43, Ge54 2.43, Ge30 2.44", "Ge46": "H77 1.52, H73 1.52, H64 1.52, H75 1.52", "H77": "Ge46 1.52"}, "hirshfeld_charges_e": {"Ge39": 0.03, "Ge46": 0.24, "H77": -0.06}, "moments_muB": {"cell": 1.0, "Ge39": 0.46}, "gap_eV": {"r²SCAN+rVV10": 0.35, "HSE06-D3(BJ)": 0.67}, "dipole_e_Å": 0.01}, {"state": "the surface after the step", "is": "a minimum", "stiff_vibrations_per_cm": [2061, 2068], "bonded_neighbours_Å": {"Ge39": "Ge54 2.43, Ge48 2.44, Ge30 2.44"}, "hirshfeld_charges_e": {"Ge39": 0.03}, "moments_muB": {"cell": 1.0, "Ge39": 0.46}, "gap_eV": {"r²SCAN+rVV10": 0.31, "HSE06-D3(BJ)": 0.63}, "band_edges_from_the_vacuum_eV": {"r²SCAN+rVV10": {"highest_filled": -4.54, "lowest_empty": -4.23}, "HSE06-D3(BJ)": {"highest_filled": -4.72, "lowest_empty": -4.08}}, "dipole_e_Å": 0.0}, {"state": "the leaving gas", "is": "a molecule of GeH₄", "lengths_Å": {"Ge46–H77": 1.52}, "stiff_vibrations_per_cm": [2155, 2171, 2172, 2172], "bonded_neighbours_Å": {"Ge46": "H73 1.52, H75 1.52, H77 1.52, H64 1.52", "H77": "Ge46 1.52"}, "hirshfeld_charges_e": {"Ge46": 0.25, "H77": -0.06}, "homo_lumo_gap_eV": {"r²SCAN+rVV10": 8.39, "HSE06-D3(BJ)": 8.63}}]}, "structures": {"about": "Positions in Å of the reacting groups and the atoms that hold them, with the vacuum along +z. The minima and saddles are r²SCAN+rVV10's. The slab is periodic in its plane, so two bonded atoms may be printed a cell apart.", "the path's start": "Ge30 4.01 4.71 11.77; Ge39 4.02 4.51 14.30; Ge46 4.17 5.83 16.38; Ge48 6.05 3.30 14.86; Ge54 1.97 3.33 14.86; H64 5.60 6.29 16.66; H73 3.20 6.99 16.60; H75 3.84 4.72 17.40; H77 4.18 6.13 19.65", "the path's end": "Ge30 4.00 4.63 11.63; Ge39 4.01 4.63 14.07; Ge46 4.20 7.09 17.70; Ge48 6.00 3.48 14.85; Ge54 2.01 3.48 14.84; H64 5.57 7.70 17.42; H73 3.12 8.09 17.29; H75 4.04 5.81 16.90; H77 4.07 6.79 19.19"}, "run_times": ["search for the lowest product with the learned potential PET-MAD and D3(BJ), 3 runs (74 to 77 atoms): 95 to 165 s each on 16 vCPUs (AMD EPYC).", "r²SCAN+rVV10 relaxation in VASP, with the learned potential PET-MAD choosing the steps (72 atoms): 3,072 s on 16 vCPUs (AMD EPYC).", "r²SCAN+rVV10 relaxation in VASP, with the learned potential PET-MAD choosing the steps, 11 runs (72 to 77 atoms): 331 to 3,453 s each on 32 vCPUs (AMD EPYC, Intel Xeon).", "r²SCAN+rVV10 single point in VASP, after a rough start in RPBE, 16 runs (72 to 77 atoms): 276 to 1,596 s each on 32 vCPUs (AMD EPYC, Intel Xeon).", "r²SCAN+rVV10 relaxation of a molecule in VASP, with the learned potential PET-MAD choosing the steps, 4 runs (1 to 5 atoms): 75 to 151 s each on 8 vCPUs (AMD EPYC, Intel Xeon).", "r²SCAN+rVV10 single point of a molecule in VASP, after a rough start in RPBE, 6 runs (1 to 5 atoms): 39 to 146 s each on 8 vCPUs (AMD EPYC).", "relaxations with the learned potential PET-MAD and D3(BJ) (76 atoms): 102 s on 8 vCPUs (AMD EPYC).", "search for the step's paths with the learned potential PET-MAD and D3(BJ) (77 atoms): 658 s on 16 vCPUs (AMD EPYC).", "starts for a second search with the learned potential PET-MAD and D3(BJ) (77 atoms): 112 s on 8 vCPUs (AMD EPYC).", "searches for saddles and their ends with a learned potential, and not DFT (77 atoms): 11 s on one shared H100.", "single points on a second search's paths with the learned potential PET-MAD and D3(BJ) (77 atoms): 57 s on 4 vCPUs (Intel Xeon).", "r²SCAN+rVV10 search for saddles and their ends in VASP, with the learned potential PET-MAD choosing the steps (77 atoms): 4,029 s on 32 vCPUs (Intel Xeon).", "first guesses at the step's saddles with the learned potential PET-MAD and D3(BJ) (77 atoms): 120 s on 16 vCPUs (AMD EPYC).", "relaxations with a learned potential, and not DFT (72 atoms): 4 s on one shared H100.", "checks of the proposed structures with the learned potential PET-MAD and D3(BJ) (77 atoms): 50 s on 8 vCPUs (AMD EPYC).", "rev-vdW-DF2 single point of a molecule in VASP, after a rough start in RPBE, 2 runs (1 to 5 atoms): 38 to 72 s each on 8 vCPUs (AMD EPYC).", "RPBE single point of a molecule in VASP, after a rough start in RPBE, 2 runs (1 to 5 atoms): 21 to 32 s each on 8 vCPUs (Intel Xeon).", "HSE06-D3(BJ) single point of a molecule in VASP, after a rough start in RPBE, 2 runs (1 to 5 atoms): 28 to 55 s each on 8 vCPUs (AMD EPYC).", "rev-vdW-DF2 single point in VASP, after a rough start in RPBE (76 atoms): 355 s on 16 vCPUs (Intel Xeon).", "RPBE single point in VASP, after a rough start in RPBE (76 atoms): 191 s on 16 vCPUs (AMD EPYC).", "HSE06-D3(BJ) single point in VASP, after a rough start in RPBE, 3 runs (72 to 77 atoms): 1,238 to 2,012 s each on 32 vCPUs (AMD EPYC, Intel Xeon).", "rev-vdW-DF2 single point in VASP, after a rough start in RPBE, 2 runs (72 to 77 atoms): 247 to 322 s each on 32 vCPUs (AMD EPYC).", "RPBE single point in VASP, after a rough start in RPBE, 2 runs (72 to 77 atoms): 303 to 376 s each on 32 vCPUs (AMD EPYC).", "r²SCAN+rVV10 force constants by finite differences in VASP, 3 runs (72 to 77 atoms): 4,866 to 10,278 s each on 32 vCPUs (AMD EPYC, Intel Xeon).", "r²SCAN+rVV10 force constants by finite differences in VASP, 2 runs (1 to 5 atoms): 307 to 842 s each on 8 vCPUs (AMD EPYC, Intel Xeon)."]}